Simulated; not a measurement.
{"formula": "Ti5VIr6", "space_group": "Immm", "property": "Mössbauer parameters", "of": {"nucleus": "193Ir"}, "method": {"name": "r²SCAN", "program": "dft", "known_error": "These runs use the DFT code's usual PAW data, as the ground state did."}, "notes": ["The hyperfine field rests on the calculated magnetic order, leaves out its orbital and dipolar parts, which can be as large, and isn't given as a value. It has hardly been tested at this nucleus, and may be several times off.", "Spin–orbit coupling is left out, which can move the gradients at and beside Ir. In our tests it moved some heavy elements' by next to nothing, and Bi's in Bi₂Se₃ by over half.", "The gradients are those of the magnetic state, whose order, uneven filling of the orbitals or slight distortion can give a site a gradient or an asymmetry that the structure's symmetry forbids.", "The remaining notes are on the crystal's structure and ground state.", "r²SCAN can give a metal moments that are too large, or that the real one lacks, and can choose the wrong order."], "values": {"sites": {"Ir1": {"isomer_shift_mm_per_s": 1.22, "quadrupole_splitting_mm_per_s": -1.24, "Vzz_1e21_V_per_m2": -7.89, "asymmetry": 0.33, "Vzz_axis": "along b", "contact_hyperfine_field_T": null}, "Ir2": {"isomer_shift_mm_per_s": 1.25, "quadrupole_splitting_mm_per_s": 1.69, "Vzz_1e21_V_per_m2": 10.6, "asymmetry": 0.43, "Vzz_axis": "at 23° to its shortest bond (to Ti)", "contact_hyperfine_field_T": null}}, "mean_isomer_shift_mm_per_s": 1.24}, "structure": {"cell": {"a": 4.162, "b": 6.963, "c": 12.205}, "sites": [["Ti", "2a", 0, 0, 0], ["Ti", "4i", 0, 0, 0.3567], ["Ti", "4j", 0.5, 0, 0.1832], ["V", "2d", 0.5, 0, 0.5], ["Ir", "4h", 0, 0.2806, 0.5], ["Ir", "8l", 0, 0.2328, 0.1669]], "relaxed_in": "r²SCAN", "starting_structure": "a calculated one from the Alexandria database"}, "ground_state": {"method": "r²SCAN", "program": "dft", "energy_above_hull_meV_per_atom": 0, "magnetic_order": "antiferromagnetic"}, "notes_on_the_results": {"notes": ["The parameters are for atoms at rest. Velocities are for the γ ray of 73 keV. The splitting has the sign of eQVzz, for the ground level's tabulated quadrupole moment Q of +751 mb (Stone, IAEA, INDC(NDS)-0833, 2021). A site's number counts its element's sites in the structure's order.", "At Ir1 the calculation gives a contact hyperfine field of zero.", "At Ir2 the calculation gives a contact hyperfine field of size 11.0 T.", "By Löwdin's projections in the DFT code, Ir1's d orbitals hold 7.97 electrons, and dxy + dx²−y² − (dxz + dyz)/2 − dz² is −0.04, with z along the axis of Vzz; Ir2's d orbitals hold 7.99 electrons, and dxy + dx²−y² − (dxz + dyz)/2 − dz² is −0.01, with z along the axis of Vzz. These counts move charge from anions to cations, so they compare only between sites with like neighbours, and to about 0.03 electron. A positive imbalance makes Vzz more positive, but uneven p orbitals, which aren't counted, often outweigh it.", "The isomer shift is against Ir metal, from the density at the nucleus by a straight line that is fitted to the measured shifts of 7 sites. So few sites make the known error itself unsure, and five of them are complex ions, which we calculated in salts of our own choice."]}, "run_times": {"this_property": ["r²SCAN single point with electric field gradients (24 atoms, 540 k-points, spin-polarised): 10 min on 16 vCPUs (Intel Xeon).", "r²SCAN single point with electric field gradients on a coarser k-mesh as a check (24 atoms, 240 k-points, spin-polarised): 2.5 min on 16 vCPUs (Intel Xeon).", "r²SCAN single point (24 atoms, 240 k-points, spin-polarised): 2.1 min on 16 vCPUs (Intel Xeon).", "Together these used 3.9 vCPU-hours."]}}